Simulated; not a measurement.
{"formula": "Hf2ZrCu4Ge4", "space_group": "Immm", "property": "Bader charges", "method": {"name": "r²SCAN, with Bader's analysis of the density", "program": "our DFT code", "known_error": "In our tests on over 100 crystals, our DFT code's and VASP's mean charges of an element differed by 0.01 e in the median, and by about 0.3 e at most, in perchlorates, where our DFT code's match a calculation with all the electrons."}, "notes": ["Sites are numbered by element in the order of the structure's list, and are given only where an element's atoms differ by 0.05 e or more.", "A Bader charge is not an oxidation state: in a salt it's usually smaller, and in an alloy it also counts how the atoms share the space.", "Our own script averages the atoms' charges, and gives any maximum of the density on a bond between two like atoms of a non-metal or metalloid to those atoms.", "Electrons between the atoms, as in an electride, count as an atom's unless the density has a maximum there.", "The values leave out spin–orbit coupling."], "structure": {"cell": {"a": 3.965, "b": 6.512, "c": 13.2}, "sites": [["Hf", "4i", 0, 0, 0.3763], ["Zr", "2b", 0, 0.5, 0.5], ["Cu", "8l", 0, 0.1932, 0.1714], ["Ge", "4g", 0, 0.3015, 0], ["Ge", "4j", 0.5, 0, 0.2169]], "relaxed_in": "r²SCAN", "starting_structure": "a calculated one from the Open Quantum Materials Database"}, "values": {"mean_charges_e": {"Hf": 1.57, "Zr": 1.5, "Cu": -0.27, "Ge": -0.89}, "charges_of_unlike_sites_e": {"Ge1": -1.13, "Ge2": -0.66}, "mean_basin_volumes_Å3": {"Hf": 14.4, "Zr": 15.0, "Cu": 13.1, "Ge": 18.6}}, "ground_state": {"method": "r²SCAN", "program": "our DFT code", "energy_above_hull_meV_per_atom": 36, "magnetic_order": "none"}, "run_times": {"this_property": ["Our DFT code, r²SCAN single point with Bader charges (11 atoms, 540 k-points): 90 s on 4 vCPUs (Intel Xeon)."]}}